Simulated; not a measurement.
{"formula": "CaPt2GaAl", "space_group": "I-4m2", "property": "plasma frequency and Fermi velocity", "method": {"name": "r²SCAN", "program": "The DFT code and BoltzTraP2 26.3.1", "known_error": "In our tests on 28 metals, its plasma frequencies missed the measured ones by 13% in the median and were mostly too high, most of all in the magnets Fe and FeSn, at 1.7 and 2.6 times the measured."}, "notes": ["BoltzTraP2 interpolated the bands from 187 irreducible k-points. The sums over the Fermi surface are at 300 K, without spin–orbit coupling. The plasma frequency is Drude's, unscreened. All electrons are taken to have one mean free path λ, which isn't calculated. Correlations that make electrons heavier are left out."], "structure": {"cell": {"a": 4.092, "c": 11.245}, "sites": [["Ca", "2a", 0, 0, 0], ["Pt", "4e", 0, 0, 0.3803], ["Ga", "2c", 0, 0.5, 0.25], ["Al", "2d", 0, 0.5, 0.75]], "relaxed_in": "r²SCAN", "starting_structure": "a calculated one from the Alexandria database"}, "values": {"plasma_frequency_eV": 5.97, "rms_fermi_velocity_1e5_m_per_s": 8.06, "resistivity_times_mean_free_path_1e-16_ohm_m2": 11.5, "lowest_plasma_frequency_eV": 4.59, "highest_plasma_frequency_eV": 6.55, "resistivity_times_mean_free_path_along_best_axis_1e-16_ohm_m2": 9.33, "resistivity_times_mean_free_path_along_worst_axis_1e-16_ohm_m2": 21.7}, "ground_state": {"method": "r²SCAN", "program": "dft", "energy_above_hull_meV_per_atom": 35, "magnetic_order": "none"}, "notes_on_the_results": {"notes": ["The plasma frequency is 6.55 eV in the ab plane and 4.59 along c, with a root mean square of 5.97. On their own k-mesh, these sums have 0.40 states per eV and atom at the Fermi level.", "The resistivity times λ is 9.33 × 10⁻¹⁶ Ω m² in the ab plane and 21.7 along c, with a harmonic mean of 11.5."]}, "run_times": {"this_property": ["r²SCAN single point with band energies, 3 runs (5 atoms, 512 k-points): from 16 s (bands at 89 k-points) to 26 s (bands at 320 k-points) on 4 vCPUs (AMD EPYC), summing to 60 s.", "BoltzTraP2, band interpolation and Boltzmann transport, 2 runs (5 atoms, 5 bands): 10 s (187 irreducible k-points) and 11 s (89 irreducible k-points) on 4 vCPUs (AMD EPYC).", "Together these used 5.4 vCPU-minutes."]}}